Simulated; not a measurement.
{"formula": "CdIn2Po4", "space_group": "I-4", "property": "orbital make-up of the electronic states", "method": {"name": "r²SCAN+rVV10, with Löwdin's projections of the states", "program": "our DFT code", "known_error": "In our tests on 61 crystals, our DFT code and VASP agreed within 0.05 eV on a centre and 1 point on a share nine times in ten, but another choice of orbitals often changes a share by 10 to 60% of itself, and typically moves a centre by 0.1 eV, or by 0.3 for an early metal's d and 0.7 for a metal's p."}, "notes": ["Our DFT code projects the states on free atoms' orbitals, made orthogonal by Löwdin's method, and our own script averages over energy, so counts and shares are approximate.", "A shell's centre is the mean energy of the middle 80% of its filled states, over all its element's atoms, and its marks are the means around their 10% and 90% points. Its count includes its share of the bonds, so a formally empty shell has one too.", "In our tests against measurement (in arXiv:1505.05245 and arXiv:2007.11150), r²SCAN put the d states of Zn and Cd 1.6 to 3.2 eV too high.", "Energies are from the valence-band top, and states are counted down to −17 eV. A shell may have gaps between its marks, so its centre is a mean and needn't be a level. Weight in a distant band can pull a mark far out, and the centre too.", "The shares of the highest filled and the lowest empty state are means over any states that are degenerate with them. Those within 0.3 eV can differ, since a flatter band nearby can outweigh that state.", "The rest of the states lies in shells that aren't named, such as most elements' outer s, or in no orbital, as between the atoms. Most metals' empty p shells aren't projected on, so their neighbours' counts and shares take in part of that weight.", "These states are calculated without spin–orbit coupling, which would split In 5p and Po 6p, and could mix or swap the make-up of the band edges.", "The remaining notes are on the crystal's structure and ground state.", "Nearly all the compounds of Po from which the hull is built are copies of like elements' compounds, so a missing competing phase is likelier than usual.", "Without spin–orbit coupling, the gap in r²SCAN+rVV10 of a compound of Pb, Bi or Po can be far wider than the real one, as it is in PbTe and Bi₂Te₃.", "With spin–orbit coupling a gap in r²SCAN+rVV10 is usually too narrow, so it needn't be nearer the real one than the gap without."], "caution": "Some of these results are doubtful; see the notes after them.", "values": {"filled_shells": {"Cd 4d": {"electrons_per_atom": 10.0, "centre_eV": -8.59, "lower_mark_eV": -8.6, "upper_mark_eV": -8.6}, "In 5s": {"electrons_per_atom": 1.2, "centre_eV": -5.47, "lower_mark_eV": -9.5, "upper_mark_eV": -3.9}, "In 5p": {"electrons_per_atom": 1.7, "centre_eV": -3.88, "lower_mark_eV": -12.7, "upper_mark_eV": -1.1}, "Po 6p": {"electrons_per_atom": 4.4, "centre_eV": -2.16, "lower_mark_eV": -4.9, "upper_mark_eV": -0.7}}, "shares_within_0.3_eV_of_the_valence_band_top_percent": {"Po 6p": 90, "In 5p": 5, "Cd 4d": 1, "the rest": 4}, "shares_within_0.3_eV_of_the_conduction_band_bottom_percent": {"Po 6p": 45, "In 5s": 27, "In 5p": 2, "the rest": 26}, "shares_of_the_highest_filled_state_percent": {"Po 6p": 93, "In 5p": 3, "Cd 4d": 1, "the rest": 4}, "shares_of_the_lowest_empty_state_percent": {"Po 6p": 39, "In 5s": 30, "the rest": 31}}, "structure": {"cell": {"a": 6.429, "c": 12.808}, "sites": [["Cd", "2a", 0, 0, 0], ["In", "2b", 0, 0, 0.5], ["In", "2c", 0, 0.5, 0.25], ["Po", "8g", 0.2181, 0.279, 0.6399]], "relaxed_in": "r²SCAN+rVV10", "starting_structure": "a guess, made by putting other elements into another crystal's structure, with its cell estimated from like compounds, by learned potentials and a fit to DFT's volumes"}, "ground_state": {"method": "r²SCAN+rVV10", "program": "our DFT code", "energy_above_hull_meV_per_atom": 0, "magnetic_order": "none"}, "notes_on_the_results": {"notes": ["At the conduction-band bottom the band is so light that few k-points lie near it, so the shares within 0.3 eV of it may be off by 10 points."]}, "run_times": {"this_property": ["Our DFT code, r²SCAN+rVV10 single point with density of states (7 atoms, 5×5×5 k-mesh, 10×10×10 k-mesh for the density of states): 74 s on 16 vCPUs (Intel Xeon)."]}}